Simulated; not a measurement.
{"formula": "ZnCrP2O7", "space_group": "P-1", "property": "relaxed structure and formation energy", "method": {"name": "r²SCAN+U (U = 1 eV on Cr)", "program": "dft", "known_error": "On oxides and halides with a U in our tests, it missed measured formation enthalpies by 0.03 eV per atom and volumes by 1% on average. Its competing phases and elements may have used any of our builds. Put on one zero, their energies agreed within 0.13 meV per atom in nine of ten, but about one magnetic run in fifty ended in another state."}, "notes": ["A learned potential took the relaxation's first steps, and DFT finished it. No distortion of lower symmetry was looked for, except any that an order of spins or orbitals brings, so the crystal may be unstable against one.", "The hull is built from a list of measured and predicted phases of these elements, in the same method. Most of those were relaxed by a learned potential and then loosely by DFT, which in a few left the potential's cell as it was.", "The energies of the metals with a U, and of O₂, F₂ and Cl₂, each have a shift that is fitted to measured formation enthalpies.", "A label such as P1 counts that element's sites, in the structure's order.", "The formation energy is relative to hcp Zn, Cr's fitted energy, black P (measured enthalpies usually start from red P or else from white P, which lies higher) and O₂'s fitted energy.", "The relaxed crystal is itself among the listed phases, one from the Materials Project.", "In our tests on oxides, the gap in r²SCAN with a U missed measured ones by 0.5 eV on average, and was about as often too wide as too narrow.", "r²SCAN+U can choose the wrong magnetic order, or give one to a crystal that really has none."], "caution": "Some of these results are doubtful; see the notes after them.", "structure": {"cell": {"a": 5.427, "b": 6.427, "c": 7.469, "alpha": 80.75, "beta": 87.35, "gamma": 71.97}, "sites": [["Zn", "2i", 0.1729, 0.3446, 0.3558], ["Cr", "2i", 0.2185, 0.8413, 0.824], ["P", "2i", 0.2787, 0.8002, 0.3826], ["P", "2i", 0.3146, 0.3144, 0.9078], ["O", "2i", 0.1068, 0.6512, 0.4296], ["O", "2i", 0.1177, 0.0426, 0.3236], ["O", "2i", 0.1429, 0.5457, 0.8278], ["O", "2i", 0.1967, 0.136, 0.8911], ["O", "2i", 0.4044, 0.3086, 0.1004], ["O", "2i", 0.4197, 0.7226, 0.2022], ["O", "2i", 0.4706, 0.7779, 0.5294]], "relaxed_in": "r²SCAN+U (U = 1 eV on Cr)", "before_relaxation": {"source": "a calculated one from the Materials Project", "space_group": "P-1", "cell": {"a": 5.508, "b": 6.524, "c": 7.593, "alpha": 80.74, "beta": 87.38, "gamma": 71.82}, "sites": [["Zn", "2i", 0.1723, 0.3437, 0.3559], ["Cr", "2i", 0.2169, 0.8435, 0.8246], ["P", "2i", 0.2816, 0.7988, 0.3863], ["P", "2i", 0.312, 0.3165, 0.9043], ["O", "2i", 0.1117, 0.6496, 0.4317], ["O", "2i", 0.1215, 0.0389, 0.3245], ["O", "2i", 0.1388, 0.5477, 0.8285], ["O", "2i", 0.1927, 0.1409, 0.8882], ["O", "2i", 0.4072, 0.3076, 0.0939], ["O", "2i", 0.4282, 0.7177, 0.2107], ["O", "2i", 0.466, 0.7804, 0.5356]]}}, "values": {"formation_energy_eV_per_atom": -2.307, "energy_above_hull_meV_per_atom": 28, "band_gap_eV": 2.46, "gap_is_direct": true, "least_direct_gap_eV": 2.46, "density_g_per_cm3": 3.96, "volume_Å3_per_atom": 11.11, "magnetic_order": "ferromagnetic", "kind_of_order_is_decided_in_this_method": false, "net_moment_μB_per_formula_unit": 4.0, "dimensions_of_bonding": 3, "is_polar": false, "nearest_neighbours_Å": {"P–O": 1.5, "Cr–O": 2.0, "Zn–O": 2.02}, "neighbours": {"Zn": "6 O at 2.02 to 2.24 Å [ZnO₆ octahedron, uneven bonds, angles 77 to 112°]", "Cr": "5 O (4 at 2.00 to 2.06 and 1 at 2.56 Å) [2 more O at 2.97 to 3.01 Å]", "P1 and P2": "4 O at 1.50 to 1.60 Å", "O1": "1 P at 1.52 Å and 2 Zn at 2.05 and 2.15 Å", "O2, O3 and O5": "1 P at 1.53 Å, 1 Cr at 2.04 to 2.06 Å and 1 Zn at 2.11 to 2.24 Å", "O4": "1 P at 1.50 Å and 1 Cr at 2.00 Å (P–O–Cr 151°)", "O6": "2 P at 1.59 and 1.60 Å (144° apart)", "O7": "1 P at 1.51 Å, 1 Zn at 2.02 Å (P–O–Zn 153°) and 1 Cr at 2.56 Å"}, "shortest_distances_of_other_pairs_Å": {"Zn–Cr": 3.18, "Zn–Zn": 3.29, "Cr–Cr": 3.85}, "lowest_mixture_of_other_formulas": [{"formula": "CrPO4", "space_group": "Imma", "share_of_atoms": 0.545, "formation_energy_eV_per_atom": -2.47, "structure_is_from": "the Materials Project"}, {"formula": "Zn2P2O7", "space_group": "Pbcm", "share_of_atoms": 0.333, "formation_energy_eV_per_atom": -2.282, "structure_is_from": "the Materials Project"}, {"formula": "Zn3(PO4)2", "space_group": "C2/c", "share_of_atoms": 0.099, "formation_energy_eV_per_atom": -2.224, "structure_is_from": "the Materials Project"}, {"formula": "ZnP2", "space_group": "P4_12_12", "share_of_atoms": 0.023, "formation_energy_eV_per_atom": -0.331, "structure_is_from": "the Materials Project"}], "energy_above_that_mixture_meV_per_atom": 28}, "notes_on_the_results": {"notes": ["Another state ties with parallel spins, which are shown by convention.", "The lowest orders that were compared lie within 1 meV per magnetic atom of each other, so in this method the crystal would order only below about 10 K, if at all, unless other pairs of spins couple more strongly.", "Through its 6 O, Zn shares edges with 1 Zn and 2 Cr, and corners with 6 P. Through its 5 O, Cr shares edges with 2 Zn, and corners with 5 P. Through its 4 O, P1 shares corners with 4 Zn, 2 Cr and 1 P (P–O–P 144°). Through its 4 O, P2 shares corners with 2 Zn, 3 Cr and 1 P (P–O–P 144°).", "The Zn₂P₂O₇ in the mixture lies 3 meV per atom below a measured form, which is in space group C2/c (COD 2310787).", "Another structure of this formula, one from the Materials Project in space group P-1 too but with its atoms arranged differently, lies 12 meV per atom above the crystal.", "The magnetic order is undecided, since the lowest states are too close to rank with confidence.", "The gap depends on the order: in r²SCAN+U and on the same k-points, another state, with opposed spins and no net moment, has a gap that is 0.20 eV wider.", "Occupations of the d shells' natural orbitals, out of 1 for each spin, with U = 1 eV on Cr: Cr, majority 0.99 × 2, 0.98, 0.96, 0.21 and minority 0.15, 0.06, 0.05, 0.04, 0.03.", "The electrons with a U may settle in several states, and this is the lowest that a search found in this cell.", "The band gap is direct, at the zone-boundary point k = (0.5, 0, −0.5). Both edges of the gap belong to the majority spin. Here k is in the reciprocal axes of the conventional cell."]}, "run_times": {"relaxation_and_ground_state": ["The learned potential PET-OMat, first guess at the structure, which DFT may not use (22 atoms): 10 s on 4 vCPUs (AMD EPYC).", "r²SCAN+U single point, 4 runs (22 atoms, spin-polarised): from 9 s (24 k-points, light settings) to 20 s (48 k-points) on 4 vCPUs, summing to 66 s.", "r²SCAN+U single point, 20 runs (spin-polarised): from 9 s (22 atoms, 48 k-points, light settings) to 61 s (44 atoms, 80 k-points) on 16 vCPUs, summing to 5.4 min.", "r²SCAN+U search for the lowest filling of the orbitals, 2 runs (22 atoms, 12 k-points, spin-polarised, light settings): 19 to 43 s each on 4 vCPUs (Intel Xeon).", "r²SCAN+U relaxation (22 atoms, 48 k-points, spin-polarised, 8 steps): 47 s on 16 vCPUs (Intel Xeon).", "r²SCAN+U single point with band energies (22 atoms, 160 k-points, bands at 155 k-points, spin-polarised): 35 s on 16 vCPUs (AMD EPYC).", "r²SCAN+U single point with band energies (22 atoms, 160 k-points, bands at 15 k-points, spin-polarised): 4 s on one H100 GPU.", "Together these used 1.9 vCPU-hours and 4 s of an H100."]}}